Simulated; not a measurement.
{"formula": "RbAmTe2", "space_group": "P6_3/mmc", "property": "magnetic ground state among collinear orders", "method": {"name": "r²SCAN+rVV10", "program": "dft", "known_error": "On compounds of Ce, Yb and the actinides in our tests, it told rightly whether a magnet has a net moment or is an antiferromagnet in 29 of 41, and gave moments to 30 of 43 that have no magnetic order."}, "notes": ["The moments are spins alone, and a site's is that within a sphere whose radius is about 0.4 of its atom's shortest bond.", "The values with spin–orbit coupling rest on a further run, with no atom moved and the spins started along c. All the others leave it out.", "Nearly all the compounds of Am from which the hull is built are copies of like elements' compounds, so a missing competing phase is likelier than usual.", "A partly filled 5f shell has several states in r²SCAN, and a calculation can end in one that is up to 0.1 eV per atom above the lowest, with another gap and another ranking of the magnetic orders. In our tests, r²SCAN's volumes for metals with moments on americium ran from 4 to 15% too large. In our tests against measurement, r²SCAN bound trivalent americium too weakly, by about 0.8 eV for each Am atom, and tetravalent by 0.4. So it can make americium divalent where it really isn't.", "The moments on americium are the spins alone, without the orbital moment. In trivalent americium, the usual kind, the orbital moment cancels the spin, so americium may really have no moment.", "DFT can miss strong correlation in the 5f bands of americium, so the real states at the Fermi level may be quite different.", "r²SCAN+rVV10 can give a metal moments that are too large, or that the real one lacks, and can choose the wrong order."], "caution": "Some of these results are doubtful; see the notes after them.", "structure": {"cell": {"a": 4.628, "c": 16.646}, "sites": [["Rb", "2c", "1/3", "2/3", 0.25], ["Am", "2a", 0, 0, 0], ["Te", "4f", "1/3", "2/3", 0.6008]], "relaxed_in": "r²SCAN+rVV10", "starting_structure": "a guess, made by putting other elements into another crystal's structure, with its cell estimated from like compounds, by learned potentials and a fit to DFT's volumes"}, "values": {"magnetic_order": "antiferromagnetic", "kind_of_order_is_decided_in_this_method": false, "net_moment_μB_per_formula_unit": 0.0, "site_moments_μB": {"Am": [6.22, -6.22], "Te": [0.17, -0.17]}, "with_spin_orbit": {"sizes_of_spin_moments_μB": {"Am": 6.0, "Te": 0.14}}, "without_it_on_the_same_k_points": {"sizes_of_spin_moments_μB": {"Am": 6.22, "Te": 0.17}}, "list_of_orders": [{"order": "the ground state's order (spins opposed in none of the Am–Am pairs at 4.60 Å and all at 8.39 Å)", "energy_meV_per_magnetic_atom": -0.8}, {"order": "spins opposed in none of the Am–Am pairs at 4.60 Å and half at 8.39 Å", "energy_meV_per_magnetic_atom": -0.5}, {"order": "parallel spins", "energy_meV_per_magnetic_atom": 0}, {"order": "spins opposed in 1/3 of the Am–Am pairs at 4.60 Å and half at 8.39 Å", "energy_meV_per_magnetic_atom": 47}]}, "ground_state": {"method": "r²SCAN+rVV10", "program": "dft", "energy_above_hull_meV_per_atom": 4}, "notes_on_the_results": {"notes": ["By their coarse meshes of k-points, the list's energies can be several meV off.", "The magnetic order is undecided, since the lowest states are too close to rank with confidence. One of them has a net moment of 6.0 μB per formula unit, and the values are for another. Spins are parallel out to 8.02 Å, and opposed in all of the Am–Am pairs at 8.32 Å and in none at 9.26 Å. The spins form alternating (001) layers, 8.3 Å apart.", "This is the lowest state found from 11 collinear starts. The list's distances and energies, per Am, are from rougher runs with fewer k-points, on the structure relaxed from parallel spins. With the two compared states relaxed and with the full k-points, this state lies 0.1 meV per Am below parallel spins. The list leaves out further states, from +78 up."]}}